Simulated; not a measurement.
{"formula": "BiSbO4", "space_group": "C2/c", "property": "Mössbauer parameters", "of": {"nucleus": "121Sb"}, "method": {"name": "r²SCAN", "program": "dft", "known_error": "In our tests its isomer shifts missed 16 measured ones by 0.5 mm/s on average, and its quadrupole couplings missed 83 measured ones of various elements, three of them Sb's, by 10% in the median."}, "notes": ["The parameters are for atoms at rest. The coupling is eQVzz, for a tabulated quadrupole moment Q of −543 mb (Stone, IAEA, INDC(NDS)-0833, 2021).", "The isomer shift is against InSb, from the density at the nucleus by a straight line that is fitted to measured shifts. In our tests that line put InSb itself at +0.47 mm/s, and not at zero. How well it ranks similar crystals hasn't been tested.", "Spin–orbit coupling is left out, which can move the gradients at and beside Bi and Sb. In our tests it moved some heavy elements' by next to nothing, and Bi's in Bi₂Se₃ by over half.", "The remaining notes are on the crystal's structure and ground state.", "With spin–orbit coupling a gap in r²SCAN is usually too narrow, so it needn't be nearer the real one than the gap without."], "structure": {"cell": {"a": 12.055, "b": 4.917, "c": 5.508, "beta": 104.95}, "sites": [["Bi", "4e", 0, 0.2379, 0.25], ["Sb", "4c", 0.25, 0.25, 0], ["O", "8f", 0.0963, 0.0921, 0.9614], ["O", "8f", 0.1879, 0.46, 0.6829]], "relaxed_in": "r²SCAN", "starting_structure": "a measured one from the Crystallography Open Database"}, "values": {"sites": {"Sb": {"isomer_shift_mm_per_s": 8.3, "quadrupole_coupling_mm_per_s": 1.5, "Vzz_1e21_V_per_m2": -3.42, "asymmetry": 0.33, "Vzz_axis": "at 28° to its shortest bond (to O)"}}}, "ground_state": {"method": "r²SCAN", "program": "dft", "energy_above_hull_meV_per_atom": 0, "magnetic_order": "none"}, "notes_on_the_results": {"notes": ["By Löwdin's projections, Sb's valence shell holds 0.99 s and 1.76 p electrons, of which the p orbital along the axis of Vzz holds 0.59 electrons, and the two across it 0.58 each on average. These counts move charge from anions to cations, so they compare only between sites with like neighbours, and to about 0.03 electron. So small an imbalance says little about the gradient. In a few test crystals an s electron was worth about −19 mm/s of shift, and a p electron +1.", "The remaining notes are on the crystal's structure and ground state.", "Without spin–orbit coupling, a wide gap in r²SCAN of an oxide of Bi is typically within about 10% of the measured edge of absorption."]}, "run_times": {"this_property": ["r²SCAN single point with electric field gradients (12 atoms, 240 k-points): 22 s on 4 vCPUs (AMD EPYC).", "r²SCAN single point (12 atoms, 240 k-points): 31 s on 4 vCPUs (AMD EPYC).", "Together these used 3.5 vCPU-minutes."]}}